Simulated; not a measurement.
{"property": "XPS core-level shifts at a defect", "host": "wurtzite AlN", "formula": "AlN", "space_group": "P6_3mc", "defect": "O on a site of N next to an interstitial H", "symbol": "O_N–H_i(0)", "charge": 0, "series": ["Core-level shifts of O in wurtzite AlN", "Core-level shifts of the host's atoms around a guest on a site of N next to an interstitial H in wurtzite AlN"], "method": "Every value is calculated by DFT, and not measured, in the plane-wave PAW program VASP 6.6.1. The cell has 160 sites, on a lattice from r²SCAN in our DFT code, with one mean-value k-point, a cutoff of 410 eV and the PAW files Al_GW, H, N and O. The start is the lowest state of this charge in an earlier search of many sites, shapes and spins, in r²SCAN and HSE06. Its relaxation is in the meta-GGA r²SCAN, as a closed shell. That state's bonds, charges and core levels are used to choose at most three atoms, within 5.5 Å of the defect. On that structure, r²SCAN, the screened hybrid HSE06 and the GGA PBEsol give each one's binding energy as the difference of two total energies (ΔSCF), without and with a whole core hole. Its electron leaves the cell, the valence electrons relax, and the atoms and the other core electrons are held. The hole has no spin, and there is no spin–orbit coupling. Such an energy holds a constant of the PAW file, so only its shift is given, from a reference in the same supercell. Our own code aligns each cell with the perfect one by its far atoms' core levels, and takes out the potential of a charged defect's images, as Kumagai and Oba's point charges (Phys. Rev. B 89, 195205) in the crystal's calculated static permittivity. Bader charges are from critic2, with the smooth valence density summed in the whole density's basins, so they can differ from all-electron ones. The warm-ups start from neutral atoms' density, which in a charged cell draws a harmless warning from VASP's mixer (BRMIX).", "definitions": "A positive shift is to a higher binding energy. It's that between two peaks of one sample, with one Fermi level, in the limit of few defects. A defect that moves the Fermi level also moves all the peaks together, which isn't counted. A charged defect's own potential is counted, with no screening by free carriers or by a nearby defect of the other sign. The initial-state part is from the Kohn–Sham core level in the ground state, and the screening part is the rest, which is negative where the electrons screen the hole better than at the reference. The final state is the one that an SCF with a closed shell reached, and there are no satellites, widths or intensities. Few atoms lie beside a dilute defect, so a shift doesn't show that its peak could be seen. A small v is a vacancy.", "lab_check": "This method missed its lab check, whose mark was a mean miss of 25%. On 36 shifts of a host's atom with one or two known bonds changed, r²SCAN's mean miss was 0.63 eV, or 56% of the measured shifts' mean size (59% in HSE06 and 52% in PBEsol). Of the 34 that were measured at 0.3 eV or more, it gave 33 the right sign and 1 almost no shift, but it gave the smaller shift of Si–H in silicon the wrong sign. All are lines of O, C, Si, Ge or As, so no metal's line was checked, and none was measured at a lone defect in a bulk crystal. They are of the same bond at a surface, at an interface or in a film, where its strain, screening and charge differ. Our shift was too large in 13 of the 14 where our defect was charged (mostly O–H), and too small in 15 of the 22 where it was neutral. On 6 shifts between two forms of a guest, mostly in heavily doped or implanted samples, r²SCAN's mean miss was 2.55 eV (89%), with every sign right. Most of that miss is from two shifts in SiO₂ between forms of opposite charge, which it made about 2.5 times too large.", "known_error": "In our tests in r²SCAN, a cell about twice as large moved 35 shifts at 16 charged defects by a mean 0.02 eV (1.5% of their mean size) and at most 0.08, and 12 shifts at 6 neutral ones by a mean 0.04 eV (6%) and at most 0.15, at a deep defect in silicon. A cutoff of 600 eV with harder PAW files for the light elements moved 20 shifts by a mean 0.01 eV (0.7%). Like atoms' core levels in the perfect cells differ by up to 0.04 eV, and mostly by under 0.01, so a shift of under 0.1 eV means little. Searching 61 defects again, with three times the random moves, found a lower state at 7 of their 183 stable charges (4%).", "notes": ["H has no core level.", "In our tests on a few gas molecules, the frozen core of this PAW file for Al put two Al 2p shifts a mean 0.15 eV (12%) off all-electron ΔSCF's in PySCF."], "lines": [{"line": "O 1s", "atom": "O1", "which": "the defect's own O", "neighbours_in_r²SCAN": "4 Al at 1.86 to 2.02 Å", "Bader_charge_in_r²SCAN_e": -1.73, "against": "the line of O_N(+1) in the same crystal", "shift_eV": {"r²SCAN": -1.04, "HSE06": -1.05, "PBEsol": -1.0}, "agreement_between_methods": "The three methods agree on the sign. They span 0.05 eV, or 5% of their mean size.", "parts_in_r²SCAN_eV": {"initial_state": -1.07, "screening": 0.03}, "alignment_and_images_included_in_r²SCAN_eV": -0.4, "reference_sites_in_r²SCAN": [{"neighbours": "4 Al at 1.95 to 1.98 Å", "Bader_charge_e": -1.74}]}, {"line": "Al 2p", "atom": "Al4", "which": "the Al whose bonds the defect changes most, or one of several such, which is on or near a site of its own, 1.7 Å from the nearest part of the defect", "neighbours_in_r²SCAN": "1 H at 1.69 Å, 3 N at 1.89 to 1.94 Å and 1 O at 2.02 Å", "Bader_charge_in_r²SCAN_e": 2.42, "against": "the line of Al in the perfect crystal", "shift_eV": {"r²SCAN": 0.42, "HSE06": 0.44, "PBEsol": 0.37}, "agreement_between_methods": "The three methods agree on the sign. They span 0.07 eV, or 17% of their mean size.", "parts_in_r²SCAN_eV": {"initial_state": 0.47, "screening": -0.05}, "alignment_and_images_included_in_r²SCAN_eV": 0.01, "reference_sites_in_r²SCAN": [{"neighbours": "4 N at 1.89 to 1.90 Å", "Bader_charge_e": 2.4}]}, {"line": "N 1s", "atom": "N8", "which": "of the N at and around the defect, the one with the largest initial-state shift, which is on or near a site of its own, 2.3 Å from the nearest part of the defect", "neighbours_in_r²SCAN": "4 Al at 1.85 to 1.91 Å", "Bader_charge_in_r²SCAN_e": -2.38, "against": "the line of N in the perfect crystal", "shift_eV": {"r²SCAN": -0.34, "HSE06": -0.34, "PBEsol": -0.32}, "agreement_between_methods": "The three methods agree on the sign. They span 0.02 eV, or 6% of their mean size.", "parts_in_r²SCAN_eV": {"initial_state": -0.34, "screening": 0.0}, "alignment_and_images_included_in_r²SCAN_eV": 0.01, "reference_sites_in_r²SCAN": [{"neighbours": "4 Al at 1.89 to 1.90 Å", "Bader_charge_e": -2.4}]}], "structure_in_r²SCAN": {"shape": "One O lies on a 4-fold site of N, with 4 Al at 1.86 to 2.02 Å and 1 H at 2.19 Å. One H lies between the sites, with 3 Al at 1.69 to 1.89 Å. Those two atoms are 2.19 Å apart.", "largest_force_eV_per_Å": 0.02, "triplet_above_the_closed_shell_at_this_structure_and_k_point_eV": 5.03, "nearest_and_most_shifted_atoms": {"columns": "atom, x, y and z (Å from the defect's middle), Bader charge (e), and initial-state shift (eV; Al 2p, N 1s and O 1s) from its own site in the perfect crystal, or for one of the defect's own atoms from its reference", "rows": ["O1 0.786 0.455 -0.616 -1.73 -1.07", "H2 -0.785 -0.455 0.616 -0.84 –", "Al3 -0.943 1.160 0.157 +2.42 +0.46", "Al4 0.534 -1.398 0.155 +2.42 +0.47", "Al5 2.272 1.314 0.094 +2.41 +0.48", "Al6 0.678 0.391 -2.490 +2.41 +0.47", "Al7 -2.360 -1.363 0.115 +2.41 -0.04", "N8 -2.526 0.414 -0.553 -2.38 -0.34", "N9 -0.903 -2.398 -0.554 -2.38 -0.34", "N10 0.690 -1.431 2.055 -2.38 -0.11", "N11 -0.896 1.314 2.057 -2.38 -0.10", "N12 -2.454 -1.416 2.030 -2.38 -0.12", "Al13 0.642 0.372 2.622 +2.40 +0.03", "Al14 -0.895 -2.313 2.608 +2.40 -0.02", "Al15 -2.452 0.383 2.611 +2.40 -0.01", "N16 2.228 1.286 -2.993 -2.40 +0.11", "N17 2.189 1.263 1.974 -2.40 +0.24", "Al18 -0.901 -4.136 0.093 +2.40 -0.18"]}, "references": {"O_N(+1)": "One O lies on a 4-fold site of N, with 4 Al at 1.95 to 1.98 Å."}, "primitive_cell_Å": ["3.1071 0.0000 0.0000", "-1.5536 2.6908 0.0000", "0.0000 0.0000 4.9789"], "supercell_matrix": [[-4, 0, 0], [1, -2, 2], [2, 5, 0]], "nearest_image_Å": 12.4}, "run_times": ["r²SCAN relaxation in VASP, with core levels and a triplet's single point, 2 runs (160 to 161 atoms): 496 to 576 s each on 16 vCPUs (AMD EPYC).", "r²SCAN relaxation of the perfect cell in VASP, with core levels (160 atoms): 205 s on 16 vCPUs (AMD EPYC).", "r²SCAN single point in VASP, and its Bader charges in critic2, 3 runs (160 to 161 atoms): 161 to 245 s each on 16 vCPUs (AMD EPYC).", "r²SCAN single points without a core hole and with each, in VASP, from a semilocal warm-up, 4 runs (160 to 161 atoms): 252 to 790 s each on 16 vCPUs (AMD EPYC, Intel Xeon).", "HSE06 single point without a core hole, in VASP, from a semilocal warm-up, 3 runs (160 to 161 atoms): 359 to 627 s each on 16 vCPUs (AMD EPYC, Intel Xeon).", "HSE06 single point with a core hole, in VASP, from a semilocal warm-up, 6 runs (160 to 161 atoms): 336 to 524 s each on 16 vCPUs (AMD EPYC, Intel Xeon).", "PBEsol single points without a core hole and with each, in VASP, from a semilocal warm-up, 4 runs (160 to 161 atoms): 89 to 336 s each on 16 vCPUs (AMD EPYC, Intel Xeon).", "PBEsol single point without a core hole, in VASP, from a semilocal warm-up (160 atoms): 59 s on 16 vCPUs (Intel Xeon)."]}